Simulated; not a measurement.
{"formula": "NiP4O12", "space_group": "C2/c", "property": "band gap", "method": {"name": "HSE06, without phonons or spin–orbit coupling", "program": "dft", "known_error": "In our tests on 44 magnetic insulators of 3d metals, HSE06 missed the measured gap, mostly an edge of absorption, by 0.7 eV on average, and was usually too wide."}, "notes": ["The least direct gap is taken within one spin.", "HSE06's band edges were sought on its k-mesh, at points where the ground state's bands lie at or near their edges, and where its own levels pointed to a narrower gap. So a place that symmetry doesn't fix is usually taken from those bands, and is only rough.", "Coordinates of k are in the reciprocal axes of the conventional cell.", "The remaining notes are on the crystal's structure and ground state.", "r²SCAN+U can choose the wrong magnetic order, or give one to a crystal that really has none."], "values": {"band_gap_eV": 2.35, "gap_type": "indirect", "valence_top_at": "Γ", "conduction_bottom_at": "zone-boundary point k = (1, 0, 0)", "least_direct_gap_eV": 2.43, "sizes_of_the_largest_moments_within_atomic_spheres_μB": {"Ni": 0.98, "O": 0.36}}, "structure": {"cell": {"a": 12.362, "b": 7.676, "c": 10.018, "beta": 116.48}, "sites": [["Ni", "4c", 0.25, 0.25, 0], ["P", "8f", 0.0111, 0.2497, 0.0159], ["P", "8f", 0.1812, 0.0133, 0.6861], ["O", "8f", -0.0029, 0.4177, 0.411], ["O", "8f", 0.0675, 0.1119, 0.1505], ["O", "8f", 0.0787, 0.2366, 0.9235], ["O", "8f", 0.1216, 0.1781, 0.5793], ["O", "8f", 0.2356, 0.0664, 0.8437], ["O", "8f", 0.232, 0.4282, 0.8617]], "relaxed_in": "r²SCAN+U (U = 2.4 eV on Ni)", "starting_structure": "a calculated one from the Materials Project"}, "ground_state": {"method": "r²SCAN+U", "program": "dft", "energy_above_hull_meV_per_atom": 122, "band_gap_eV": 0.89, "magnetic_order": "ferromagnetic"}, "notes_on_the_results": {"notes": ["Both edges belong to the majority spin."]}, "run_times": {"this_property": ["HSE06 single point with band energies (34 atoms, 18 k-points, bands at 7 k-points, spin-polarised): 76 s on 16 vCPUs (AMD EPYC)."]}}